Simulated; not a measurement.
{"series": "The hop of an interstitial P in crystals with a gap, at the charge +1", "what_changes": "the host", "about": "These values are gathered from the members' own records, and the series may have further members that aren't given here. A pair of members is compared in the methods that have both. The methods disagree on it if two put it in opposite orders, each by more than any stated margin, and it's otherwise too close to tell if one is within that margin. Signs are counted likewise. A percentage is null where the mean size is within the margin. Agreement between methods doesn't show that they're right.", "quantities": [{"quantity": "the migration volume, in Å³", "methods_and_checks": ["Plane-wave PAW DFT, from supercells' stresses, with each method on its own lattice. This kind missed its check against measurements. The main methods missed five measured migration volumes, all small, by 93% of their mean size on average. Only one was in a host with a gap, germanium, where r²SCAN has the right sign but over twice the size. No saddle's anisotropy was checked. A migration volume can depend on the supercell's size, mostly in oxides and Ge. In r²SCAN a larger supercell changed 13 of 77 migration volumes by over 10% and 0.5 Å³, with a median of 19% among those. Ten of them were among the 32 in oxides, and two among the five in Ge."], "members": [{"member": "3C-SiC", "note": "The atom that moves most is C. By the search, a change of spin on the way could lower the barrier. In its lowest form the added P has taken a site of C, and the lattice nearby has made room for the C that it ousted.", "r²SCAN": -6.1, "HSE06": -6.0, "PBEsol": -5.6}, {"member": "In0.5Ga0.5As ordered in (001) planes", "r²SCAN": -4.0, "HSE06": -4.0, "PBEsol": -2.8}, {"member": "SiGe ordered as zinc blende", "note": "The atom that moves most is Ge.", "r²SCAN": -3.5, "HSE06": -3.3, "DD-r²SCAN": -3.4}, {"member": "cuprite Cu2O"}, {"member": "germanium", "note": "The atom that moves most is Ge."}, {"member": "orthorhombic Si2N2O"}, {"member": "zinc-blende AlAs", "note": "The atom that moves most is As.", "r²SCAN": -0.2, "HSE06": 0.1, "PBEsol": 0.3}, {"member": "zinc-blende BAs", "note": "The atom that moves most is As.", "r²SCAN": -5.2, "HSE06": -5.1, "PBEsol": -5.2}, {"member": "zinc-blende BN", "note": "In its lowest form the added P has taken a site of B, and the lattice nearby has made room for the B that it ousted.", "PBEsol": 1.3}, {"member": "zinc-blende CdTe", "HSE06": 2.6, "DD-r²SCAN": 3.8}, {"member": "zinc-blende GaAs", "r²SCAN": -0.5, "HSE06": -0.3, "PBEsol": -1.0}, {"member": "zinc-blende GaSb", "note": "The atom that moves most is Ga.", "r²SCAN": 0.1, "HSE06": 0.4, "PBEsol": 0.8}, {"member": "zinc-blende ZnSe", "r²SCAN": -0.3, "HSE06": 0.1, "PBEsol": -1.6}, {"member": "zinc-blende ZnTe", "r²SCAN": -1.7, "HSE06": -1.2, "DD-r²SCAN": -0.6}, {"member": "β-Si3N4", "r²SCAN": -0.2, "PBEsol": -1.0, "DD-r²SCAN": -0.1}]}]}